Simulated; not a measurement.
{"series": "Capture at the levels of Ca_Ga–v_N in wurtzite GaN", "what_changes": "the charge", "about": "These values are gathered from the members' own records, and the series may have further members that aren't given here. A pair of members is compared in the methods that have both. The methods disagree on it if two put it in opposite orders, each by more than any stated margin, and it's otherwise too close to tell if one is within that margin. Signs are counted likewise. A percentage is null where the mean size is within the margin. Agreement between methods doesn't show that they're right.", "quantities": [{"quantity": "the level above the valence band, in eV", "methods_and_checks": ["DFT, in supercells of 120 to 224 sites, with the screened hybrid HSE06, r²SCAN with 1/ε∞ of exact exchange (DD-r²SCAN), the middle-range hybrid HISS and plain r²SCAN. Each has its own band edges and its own curves, along the line between the two charges' minima. A small v is a vacancy. HSE06's levels passed their lab check, missing 55 measured ones, mostly in Si, Ge and GaN, by 0.13 eV on average (10% of the gap), while HISS's and r²SCAN's failed it. HSE06's differences within a host missed by 0.14 eV, nearly their own mean size, its only three in oxides were about 0.4 eV too shallow, and no gate oxide or silicon nitride was checked."], "members": [{"member": "(+2/+1)", "HSE06": 0.9, "DD-r²SCAN": 1.09, "HISS": 1.29, "r²SCAN": 0.32}, {"member": "(+1/0)", "HSE06": 0.93, "DD-r²SCAN": 1.21, "HISS": 1.37}]}, {"quantity": "the mean of the two charges' relaxation energies, in eV", "methods_and_checks": ["DFT, in supercells of 120 to 224 sites, with the screened hybrid HSE06, r²SCAN with 1/ε∞ of exact exchange (DD-r²SCAN), the middle-range hybrid HISS and plain r²SCAN. Each has its own band edges and its own curves, along the line between the two charges' minima. A small v is a vacancy. These missed their lab check: 20 in HSE06, mostly in GaN, were too large by 0.17 eV on average (53% of their mean), as an offset and not a factor, though changes within a host were good to 28%."], "members": [{"member": "(+2/+1)", "HSE06": 0.87, "DD-r²SCAN": 0.88, "HISS": 0.94, "r²SCAN": 0.77}, {"member": "(+1/0)", "note": "r²SCAN's rests on an extended curve.", "HSE06": 0.91, "DD-r²SCAN": 0.94, "HISS": 1.02, "r²SCAN": 0.8}], "agreement": {"margin": 0.03, "all methods": {"on_each_member's_sign": {"disagree": 0}, "on_each_pair's_order": {"agree": 0, "disagree": 0}}, "DD-r²SCAN against HSE06": {"on_each_member's_sign": {"disagree": 0}, "on_each_pair's_order": {"disagree": 0}, "mean_difference": 0.02, "mean_absolute_difference_as_percent_of_the_mean_size": 2.2, "mean_absolute_difference_in_changes_between_members_as_percent_of_their_mean_size": 50.0}, "HISS against HSE06": {"on_each_member's_sign": {"disagree": 0}, "on_each_pair's_order": {"disagree": 0}, "mean_difference": 0.09, "mean_absolute_difference_as_percent_of_the_mean_size": 10.1, "mean_absolute_difference_in_changes_between_members_as_percent_of_their_mean_size": 100.0}, "r²SCAN against HSE06": {"on_each_member's_sign": {"disagree": 0}, "on_each_pair's_order": {"agree": 0, "disagree": 0}, "mean_difference": -0.105, "mean_absolute_difference_as_percent_of_the_mean_size": 11.8, "mean_absolute_difference_in_changes_between_members_as_percent_of_their_mean_size": 25.0}}}, {"quantity": "the classical barrier to capturing an electron, in eV, where the level is in the gap and the curves give one under 2.5", "methods_and_checks": ["DFT, in supercells of 120 to 224 sites, with the screened hybrid HSE06, r²SCAN with 1/ε∞ of exact exchange (DD-r²SCAN), the middle-range hybrid HISS and plain r²SCAN. Each has its own band edges and its own curves, along the line between the two charges' minima. A small v is a vacancy. These missed their lab check: half of 16 in HSE06 were 0.12 to 2.3 eV where the measured activation energy is under 0.09, so a high one doesn't show that the real capture is slow."], "members": [{"member": "(+2/+1)", "note": "DD-r²SCAN's, HISS's and r²SCAN's rest on an extended curve."}, {"member": "(+1/0)"}]}, {"quantity": "the classical barrier to capturing a hole, in eV, where the level is in the gap and the curves give one under 2.5", "methods_and_checks": ["DFT, in supercells of 120 to 224 sites, with the screened hybrid HSE06, r²SCAN with 1/ε∞ of exact exchange (DD-r²SCAN), the middle-range hybrid HISS and plain r²SCAN. Each has its own band edges and its own curves, along the line between the two charges' minima. A small v is a vacancy. These missed their lab check: half of 16 in HSE06 were 0.12 to 2.3 eV where the measured activation energy is under 0.09, so a high one doesn't show that the real capture is slow."], "members": [{"member": "(+2/+1)", "HSE06": 0.0, "DD-r²SCAN": 0.02, "HISS": 0.05, "r²SCAN": 0.06}, {"member": "(+1/0)", "note": "HSE06's, DD-r²SCAN's, HISS's and r²SCAN's rest on an extended curve.", "HSE06": 0.0, "DD-r²SCAN": 0.04, "HISS": 0.04, "r²SCAN": 0.04}], "agreement": {"margin": 0.03, "all methods": {"on_each_member's_sign": {"agree": 0, "disagree": 0}, "on_each_pair's_order": {"agree": 0, "disagree": 0}}, "DD-r²SCAN against HSE06": {"on_each_member's_sign": {"agree": 0, "disagree": 0}, "on_each_pair's_order": {"agree": 0, "disagree": 0}, "mean_difference": 0.03, "mean_absolute_difference_as_percent_of_the_mean_size": null, "mean_absolute_difference_in_changes_between_members_as_percent_of_their_mean_size": null}, "HISS against HSE06": {"on_each_member's_sign": {"agree": 0, "disagree": 0}, "on_each_pair's_order": {"agree": 0, "disagree": 0}, "mean_difference": 0.045, "mean_absolute_difference_as_percent_of_the_mean_size": null, "mean_absolute_difference_in_changes_between_members_as_percent_of_their_mean_size": null}, "r²SCAN against HSE06": {"on_each_member's_sign": {"agree": 0, "disagree": 0}, "on_each_pair's_order": {"agree": 0, "disagree": 0}, "mean_difference": 0.05, "mean_absolute_difference_as_percent_of_the_mean_size": null, "mean_absolute_difference_in_changes_between_members_as_percent_of_their_mean_size": null}}}]}